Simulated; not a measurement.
{"formula": "Sc3PtAuIn3", "space_group": "P-6", "property": "electric field gradients and quadrupole couplings", "method": {"name": "r²SCAN", "program": "dft", "known_error": "These runs use's own PAW data, which differ from the ground state's."}, "notes": ["The gradients are for atoms at rest. Vzz is the tensor's principal value of largest size. A coupling is the size of eQVzz/h, for the isotope's tabulated quadrupole moment Q (Stone, IAEA, INDC(NDS)-0833, 2021).", "Spin–orbit coupling is left out, which can move the gradients at and beside Pt, Au and In. In our tests it moved some heavy elements' by next to nothing, and Bi's in Bi₂Se₃ by over half.", "We haven't compared a gradient at Pt with measurement, so the known error doesn't cover it."], "caution": "Some of these results are doubtful; see the notes after them.", "structure": {"cell": {"a": 7.512, "c": 3.387}, "sites": [["Sc", "3j", 0.0761, 0.3188, 0], ["Pt", "1b", 0, 0, 0.5], ["Au", "1d", "1/3", "2/3", 0.5], ["In", "3k", 0.4342, 0.3361, 0.5]], "relaxed_in": "r²SCAN", "starting_structure": "a calculated one from the Open Quantum Materials Database"}, "values": {"sites": {"Sc": {"Vzz_1e21_V_per_m2": 3.18, "asymmetry": 0.46, "isotope": "45Sc", "quadrupole_coupling_size_MHz": 16.9, "highest_NQR_line_MHz": 3.54}, "Pt": {"Vzz_1e21_V_per_m2": 21.0, "asymmetry": 0.0}, "Au": {"Vzz_1e21_V_per_m2": 13.2, "asymmetry": 0.0, "Vzz_axis": "along c", "isotope": "197Au", "quadrupole_coupling_size_MHz": 174, "highest_NQR_line_MHz": 87.1}, "In": {"Vzz_1e21_V_per_m2": -8.95, "asymmetry": 0.32, "isotope": "115In", "quadrupole_coupling_size_MHz": 167, "highest_NQR_line_MHz": 27.6}}}, "ground_state": {"method": "r²SCAN", "program": "dft", "energy_above_hull_meV_per_atom": 0, "magnetic_order": "none"}, "notes_on_the_results": {"notes": ["By Löwdin's projections in the DFT code, Au's d orbitals hold 9.58 electrons, and dxy + dx²−y² − (dxz + dyz)/2 − dz² is −0.04, with z along the axis of Vzz. These counts move charge from anions to cations, so they compare only between sites with like neighbours, and to about 0.03 electron. A positive imbalance makes Vzz more positive, but uneven p orbitals, which aren't counted, often outweigh it.", "The gradient at Pt is what is left of large parts that cancel.", "The gradient at Au is less sure than the known error says. Those of linear gold(I) were 11 to 38% too small, and those of square-planar gold(III) up to 1.9 mm/s off, most of all where the measured one is near zero.", "At Sc, Pt and In, a coarser mesh of k-points may change the gradient by up to a quarter, or by 0.04 × 10²¹ V/m² where it is small."]}, "run_times": {"this_property": ["r²SCAN single point with electric field gradients (8 atoms, 2,904 k-points): 72 s on 4 vCPUs (Intel Xeon).", "r²SCAN single point with electric field gradients on a coarser k-mesh as a check (8 atoms, 1,425 k-points): 59 s on 4 vCPUs (Intel Xeon).", "r²SCAN single point (8 atoms, 735 k-points): 39 s on 4 vCPUs (AMD EPYC).", "Together these used 11 vCPU-minutes."]}}